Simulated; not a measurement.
{"formula": "CaP15", "space_group": "P-1", "property": "one free layer's structure and bands, and the energy to peel it off the crystal", "method": {"name": "r²SCAN+rVV10", "program": "dft", "known_error": "In our tests its exfoliation energies lay within the wide scatter of measurements for three crystals and 35% under the one measurement for a fourth, and of gapless layers only graphene has been compared, whose work function it put 0.3 eV too low."}, "notes": ["Energies are for each Å² that the layer has in the crystal.", "The layer's values leave out spin–orbit coupling.", "The layer was relaxed with about 14 Å of vacuum between its images, keeping its symmetry, and wasn't tested for distortions or unstable vibrations. Its cell is converged to about 0.3% by its stress, with any steps made between relaxations in fixed cells.", "The space group and the ground state are the bulk crystal's, as are the sizes of the errors in the later notes, though their warnings about the method hold for the layer too."], "caution": "Some of these results are doubtful; see the notes after them.", "values": {"exfoliation_energy_meV_per_Å2": 25.3, "exfoliation_energy_meV_per_atom": 47, "layer_band_gap_eV": 0.0, "layer_states_at_fermi_level_per_eV_per_atom": 0.33, "layer_work_function_eV": 4.12, "layer_magnetic_order": "none", "layer_thickness_between_outermost_nuclei_Å": 9.71, "layer_strain_when_freed_percent": {"least": -3.1, "greatest": -0.1}, "layer_spacing_in_the_crystal_Å": 11.03, "shortest_contact_between_layers_Å": 3.14}, "structure": {"free_layer": {"layer_group_in_its_standard_setting": "p-1", "cell": {"a": 6.657, "b": 8.931, "gamma": 104.96}, "columns": ["element", "x", "y", "height_Å"], "atoms": [["Ca", 0.7038, 0.717, -0.086], ["Ca", 0.2962, 0.283, 0.086], ["P", 0.3469, 0.8597, -4.853], ["P", 0.9776, 0.5342, -4.545], ["P", 0.6632, 0.2091, -4.52], ["P", 0.024, 0.7821, -4.164], ["P", 0.3375, 0.0902, -4.15], ["P", 0.6548, 0.4428, -3.842], ["P", 0.54, 0.7783, -3.193], ["P", 0.1634, 0.4488, -2.975], ["P", 0.8501, 0.1266, -2.938], ["P", 0.0792, 0.813, -1.925], ["P", 0.31, 0.042, -1.915], ["P", 0.2987, 0.6593, -1.777], ["P", 0.6086, 0.9688, -1.72], ["P", 0.6688, 0.4313, -1.652], ["P", 0.926, 0.3254, -1.533], ["P", 0.074, 0.6746, 1.533], ["P", 0.3312, 0.5687, 1.652], ["P", 0.3914, 0.0312, 1.72], ["P", 0.7013, 0.3407, 1.777], ["P", 0.69, 0.958, 1.915], ["P", 0.9208, 0.187, 1.925], ["P", 0.1499, 0.8734, 2.938], ["P", 0.8366, 0.5512, 2.975], ["P", 0.46, 0.2217, 3.193], ["P", 0.3452, 0.5572, 3.842], ["P", 0.6625, 0.9098, 4.15], ["P", 0.976, 0.2179, 4.164], ["P", 0.3368, 0.7909, 4.52], ["P", 0.0224, 0.4658, 4.545], ["P", 0.6531, 0.1403, 4.853]], "relaxed_in": "r²SCAN+rVV10"}, "bulk_crystal": {"cell": {"a": 6.789, "b": 9.123, "c": 11.32, "alpha": 93.41, "beta": 101.02, "gamma": 106.61}, "sites": [["Ca", "2i", 0.1983, 0.2183, 0.4878], ["P", "2i", 0.027, 0.8954, 0.1589], ["P", "2i", 0.0038, 0.3452, 0.9064], ["P", "2i", 0.0544, 0.4482, 0.3406], ["P", "2i", 0.0801, 0.7561, 0.7945], ["P", "2i", 0.1246, 0.9094, 0.3555], ["P", "2i", 0.2429, 0.5918, 0.2295], ["P", "2i", 0.2538, 0.4815, 0.6654], ["P", "2i", 0.2584, 0.8595, 0.6633], ["P", "2i", 0.3177, 0.9854, 0.0913], ["P", "2i", 0.3089, 0.4556, 0.8646], ["P", "2i", 0.3375, 0.6906, 0.9369], ["P", "2i", 0.3761, 0.2333, 0.1337], ["P", "2i", 0.3808, 0.8082, 0.3568], ["P", "2i", 0.4379, 0.0797, 0.7733], ["P", "2i", 0.4815, 0.705, 0.6658]], "relaxed_in": "r²SCAN+rVV10", "starting_structure": "a guess, made by putting other elements into another crystal's structure, and relaxing or resizing it with learned potentials"}}, "ground_state": {"method": "r²SCAN+rVV10", "program": "dft", "energy_above_hull_meV_per_atom": 39, "magnetic_order": "none"}, "notes_on_the_results": {"notes": ["The shortest contact between the crystal's layers is P–P, which may be partly a chemical bond, unlike those in the van der Waals crystals of our tests.", "The remaining notes are on the crystal's structure and ground state.", "The ground state's Fermi level lies about 0.7 eV above a gap of about 0.7 eV, with 2 electrons between them for every 32 atoms."]}, "run_times": {"this_property": ["r²SCAN+rVV10 single point, 18 runs (32 atoms): from 34 s (48 k-points, cell with vacuum) to 71 s (288 k-points) on 16 vCPUs (AMD EPYC), summing to 17 min.", "r²SCAN+rVV10 relaxation in a fixed cell, 7 runs (32 atoms, 48 k-points, cell with vacuum): from 52 s (7 steps) to 79 s (10 steps) on 16 vCPUs (AMD EPYC), summing to 6.9 min.", "r²SCAN+rVV10 single point with band energies (32 atoms, 63 k-points, bands at 121 k-points, cell with vacuum): 1.8 min on 16 vCPUs (AMD EPYC).", "Together these used 7.0 vCPU-hours."]}}